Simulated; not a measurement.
{"formula": "Sr2ScAlO5", "space_group": "Ima2", "property": "large polarons", "method": {"name": "r²SCAN, by Fröhlich's model and Feynman's solution of it, from the band masses, the Born charges and the vibrations at Γ", "program": "dft", "known_error": "In our tests on six simple semiconductors and halides, the electrons' coupling lay within 20% of the value that follows from measurements in five (listed by Devreese, arXiv:cond-mat/0004497) and was half of it in CuCl (whose measured phonon we took from memory), and holes, edges of d or f bands and compounds of Pb, Bi or Po weren't tested."}, "notes": ["Masses are in electron masses, at the polar phonons' energy from each band edge, and α is the Fröhlich coupling. The model leaves out short-range forces, which can trap a carrier whatever its α.", "Here k is in the reciprocal vectors of the cell that is given.", "The remaining notes are on the crystal's structure and ground state.", "The gap in r²SCAN is typically 20 to 30% too narrow, by our tests."], "structure": {"cell": {"a": 14.793, "b": 5.899, "c": 5.667}, "sites": [["Sr", "8c", 0.1147, 0.0177, 0], ["Sc", "4a", 0, 0, 0.4964], ["Al", "4b", 0.25, 0.5741, 0.0169], ["O", "4b", 0.25, 0.6981, 0.3066], ["O", "8c", 0.0132, 0.7478, 0.248], ["O", "8c", 0.1475, 0.0692, 0.4848]], "relaxed_in": "r²SCAN", "starting_structure": "a guess, made by putting other elements into another crystal's structure, and relaxing or resizing it with learned potentials"}, "values": {"electron_frohlich_coupling": 2.53, "electron_polaron_binding_meV": 163, "electron_polaron_mass_m_e": 0.95, "hole_frohlich_coupling": 4.05, "hole_polaron_binding_meV": 269, "hole_polaron_mass_m_e": null, "mean_longitudinal_polar_phonon_meV": 62}, "ground_state": {"method": "r²SCAN", "program": "dft", "energy_above_hull_meV_per_atom": 0, "magnetic_order": "none"}, "notes_on_the_results": {"notes": ["ε∞ is 3.50 and ε₀ is 16.4, and 1/ε∞ − 1/ε₀, as a mean over directions, is 0.223. The longitudinal polar modes that screen most lie between 30 and 105 meV. One mean stands for them only roughly.", "Electrons, at Γ: the conductivity mass is 0.56, and α uses ⟨√m⟩² = 0.55. Summed over the polar modes, α is 2.53, and with a mean phonon of 62 meV the length √(ħ/2mω) is 10.5 Å. The polaron is bound by 163 meV, and its mass is 0.95.", "Holes, at the zone-boundary point k = (1, 0, 0): the conductivity mass is 1.0, and α uses ⟨√m⟩² = 1.4. Summed over the polar modes, α is 4.05, and with a mean phonon of 63 meV the length √(ħ/2mω) is 6.5 Å. The polaron is bound by 269 meV, and its mass is 5.1. With the band's anisotropy, the coupling adds to the polaron's mass, to first order, as α = 5.98 would in a round band. By direction and band, the masses run from about 0.45 to 80 or more, so one mass stands for them only roughly. The polaron's mass counts as no value, since at so strong a coupling it rises steeply with any error in α, and the carrier may trap itself. Many carriers would lie further from the edge than the band was followed, so the conductivity mass and the polaron's mass are rough. At 0.42 Å⁻¹ from this edge the band is still within 0.02 eV of it, so these carriers' values are rough.", "Each band within 0.12 eV of an edge is calculated out to 0.4 Å⁻¹ from it, and interpolated smoothly between the calculated directions. The conductivity mass is from the carriers' mean squared speed in those bands, by Boltzmann's weights. Their kT is set to two fifths of the phonons' energy, so that a parabolic band's current would be carried at that energy.", "For the coupling and the range of masses, a band is taken as a parabola in each direction, which understates α and the polaron's mass where it flattens further out. Where it doesn't reach the phonons' energy, the parabola is fitted where it comes nearest to that, and is rough. In the coupling, a split-off band counts by its Boltzmann factor at 300 K, or is left out if it's over 0.04 eV away and flat in some direction. A polaron's mass is the conductivity mass times the factor that Feynman's whole solution gives for the ellipsoid that best fits its band."]}, "run_times": {"this_property": ["r²SCAN DFPT Γ-point phonons, permittivity and Born charges with their ground state (18 atoms, 32 k-points, further k-points of its own for the field's response): 33 s on 16 vCPUs (AMD EPYC).", "r²SCAN single point with band energies, 2 runs (18 atoms, 32 k-points, bands at 56 k-points): 11 to 12 s each on 16 vCPUs (AMD EPYC).", "r²SCAN single point with band energies (18 atoms, 32 k-points, bands at 169 k-points): 99 s on 4 vCPUs (Intel Xeon).", "Together these used 22 vCPU-minutes."]}}